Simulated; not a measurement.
{"formula": "Mn3Sn3Te2O16", "space_group": "Cm", "property": "orbital make-up of the electronic states", "method": {"name": "r²SCAN+U (U = 1.7 eV on Mn), with Löwdin's projections of the states", "program": "our DFT code", "known_error": "In our tests on eleven compounds of Cr to Ni, VASP's U, which acts on other orbitals than our DFT code's, gave the d states 1 to 9 points more of the valence edge, in one made the lowest empty state another band's, and moved the d states' centre up by up to 0.4 eV and the anion's p down by up to 0.6 in the five where those were compared, while another choice of orbitals often changes a share by 10 to 60% of itself."}, "notes": ["Our DFT code projects the states on free atoms' orbitals, made orthogonal by Löwdin's method, and our own script averages over energy, so counts and shares are approximate.", "A shell's centre is the mean energy of the middle 80% of its filled states, over all its element's atoms, and its marks are the means around their 10% and 90% points. Its count includes its share of the bonds, so a formally empty shell has one too.", "What a shell has below the lowest energy that is counted, as in the 2s bands of N, O and F, is left out, so its count can be short.", "Energies are from the valence-band top, and states are counted down to −12 eV, or −17 for Sn 5s and Te 5s. A shell may have gaps between its marks, so its centre is a mean and needn't be a level. Weight in a distant band can pull a mark far out, and the centre too.", "The U lowers the filled states of the shell that it acts on and raises the empty ones, so these figures depend on its size.", "The shares of the highest filled and the lowest empty state are means over any states that are degenerate with them. Those within 0.3 eV can differ, since a flatter band nearby can outweigh that state.", "The rest of the states lies in shells that aren't named, such as most elements' outer s, or in no orbital, as between the atoms. Most metals' empty p shells aren't projected on, so their neighbours' counts and shares take in part of that weight.", "These states are calculated without spin–orbit coupling, which would split Sn 5p and Te 5p.", "The remaining notes are on the crystal's structure and ground state.", "In our tests on oxides, the gap in r²SCAN with a U missed measured ones by 0.5 eV on average, and was about as often too wide as too narrow.", "r²SCAN+U can choose the wrong magnetic order, or give one to a crystal that really has none."], "caution": "The crystal's structure or ground state is in some doubt; see the notes after the results.", "structure": {"cell": {"a": 10.96, "b": 6.11, "c": 9.199, "beta": 91.77}, "sites": [["Mn", "2a", 0, 0, 0], ["Mn", "4b", 0.08, 0.2531, 0.4977], ["Sn", "2a", 0.3331, 0, 0.5047], ["Sn", "4b", 0.254, 0.2526, 0.0009], ["Te", "2a", 0.5042, 0, 0.7779], ["Te", "2a", 0.8388, 0, 0.285], ["O", "2a", 0.1618, 0, 0.5824], ["O", "2a", 0.1752, 0, 0.0943], ["O", "2a", 0.3536, 0, 0.8978], ["O", "2a", 0.5004, 0, 0.4053], ["O", "2a", 0.6344, 0, 0.6341], ["O", "2a", 0.6945, 0, 0.1479], ["O", "2a", 0.8254, 0, 0.8904], ["O", "2a", 0.9913, 0, 0.3971], ["O", "4b", 0.0819, 0.2733, 0.8904], ["O", "4b", 0.2621, 0.2739, 0.3975], ["O", "4b", 0.4, 0.2829, 0.1532], ["O", "4b", 0.4249, 0.2128, 0.6516]], "relaxed_in": "r²SCAN+U (U = 1.7 eV on Mn)", "starting_structure": "a calculated one from the Alexandria database"}, "values": {"filled_shells": {"Mn 3d": {"electrons_per_atom": 5.0, "centre_eV": -3.96, "lower_mark_eV": -6.4, "upper_mark_eV": -1.3}, "Sn 5s": {"electrons_per_atom": 0.6, "centre_eV": -8.1, "lower_mark_eV": -9.7, "upper_mark_eV": -5.9}, "Sn 5p": {"electrons_per_atom": 0.9, "centre_eV": -5.72, "lower_mark_eV": -7.9, "upper_mark_eV": -3.8}, "Te 5s": {"electrons_per_atom": 0.7, "centre_eV": -11.44, "lower_mark_eV": -11.7, "upper_mark_eV": -9.1}, "Te 5p": {"electrons_per_atom": 1.3, "centre_eV": -7.11, "lower_mark_eV": -8.4, "upper_mark_eV": -4.8}, "O 2p": {"electrons_per_atom": 5.0, "centre_eV": -4.26, "lower_mark_eV": -7.4, "upper_mark_eV": -2.3}}, "shares_within_0.3_eV_of_the_valence_band_top_percent": {"Mn 3d": 52, "O 2p": 43, "Sn 5p": 1, "the rest": 4}, "shares_within_0.3_eV_of_the_conduction_band_bottom_percent": {"Mn 3d": 51, "O 2p": 40, "Te 5s": 1, "Sn 5p": 1, "Te 5p": 1, "the rest": 6}, "shares_of_the_highest_filled_state_percent": {"Mn 3d": 51, "O 2p": 45, "the rest": 3}, "shares_of_the_lowest_empty_state_percent": {"Mn 3d": 51, "O 2p": 39, "Sn 5p": 1, "Te 5s": 1, "Te 5p": 1, "the rest": 7}, "other_spins_edge_below_the_valence_band_top_eV": 1.18, "other_spins_edge_above_the_conduction_band_bottom_eV": 0.01, "top_and_bottom_have_opposite_spins": false}, "ground_state": {"method": "r²SCAN+U", "program": "our DFT code", "energy_above_hull_meV_per_atom": 140, "magnetic_order": "ferrimagnetic", "kind_of_order_is_decided_in_this_method": false}, "notes_on_the_results": {"notes": ["The remaining notes are on the crystal's structure and ground state.", "The magnetic order is undecided, since the lowest states are too close to rank with confidence.", "The electrons with a U may settle in several states, and this is the lowest that a search found in this cell."]}, "run_times": {"this_property": ["Our DFT code, r²SCAN+U single point with density of states (24 atoms, 144 k-points, 660-point k-mesh for the density of states, spin-polarised): 7.4 min on 16 vCPUs (AMD EPYC)."]}}